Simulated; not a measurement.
{"formula": "RhPTe", "space_group": "Pbca", "property": "lattice thermal conductivity", "of": {"temperature_K": 600}, "method": {"name": "the phonons' Boltzmann equation with three-phonon, four-phonon and isotope scattering, and wave-like tunnelling between branches, on forces from r²SCAN", "program": "The DFT code, phono3py 4.13 and FourPhonon 1.3, with our own scripts for the force constants", "known_error": "In our test of r²SCAN near 300 K on 44 crystals that are bonded in three dimensions, it lay typically 13% above single crystals' measured values and 50% above polycrystals', and one in ten was off by a factor of 2."}, "notes": ["The crystal is taken as perfectly ordered, and any mixing of its elements on one kind of site, as in a solid solution, would usually lower the conductivity, and greatly if their masses differ widely.", "The conductivity is a mean over directions, for the perfect lattice as it is at 0 K, whether or not that survives to this temperature.", "The force constants were fitted to the forces in 58 randomly displaced supercells, with Born charges found by perturbation theory with r²SCAN.", "The strongest bonds set the cubic forces' share, which says little of a loosely held atom.", "The carriers' medians are weighted by the heat that each mode carries, and that of the free path needn't be the product of the other two. These medians follow whichever modes still carry the heat, so more scattering can raise them.", "Branches are counted from the lowest at each wavevector.", "The phonons' mesh has 315 wavevectors, and a listed mode's share of the heat is that of all its equivalent wavevectors together. The modes nearest Γ also stand for the longer waves that the mesh misses, so their shares, and those of the lowest frequencies, depend on the mesh.", "Tunnelling between branches is in the conductivity, and is left out of the shares of the heat and of the medians.", "Wavevectors q are in the reciprocal axes of the conventional cell.", "The values leave out spin–orbit coupling."], "caution": "Some of these results are doubtful; see the notes after them.", "structure": {"cell": {"a": 6.067, "b": 6.173, "c": 12.196}, "sites": [["Rh", "8c", 0.0211, 0.1771, 0.1145], ["P", "8c", 0.1272, 0.6769, 0.5632], ["Te", "8c", 0.1165, 0.0725, 0.3258]], "relaxed_in": "r²SCAN", "starting_structure": "a calculated one from the Alexandria database"}, "values": {"conductivity_W_per_m_K": 9.5, "conductivity_by_axis_W_per_m_K": {"a": 9.9, "b": 11, "c": 7.8}, "isotopically_pure_conductivity_W_per_m_K": 9.8, "conductivity_in_100_nm_grains_W_per_m_K": 5.9, "conductivity_by_axis_within_one_100_nm_grain_W_per_m_K": {"a": 6.1, "b": 6.7, "c": 4.9}, "frequency_below_which_heat_is_carried_in_100_nm_grains_cm-1": {"50%": 86, "90%": 136}, "percent_of_heat_by_the_lowest_three_branches_in_100_nm_grains": 51, "lattice_thermal_diffusivity_mm2_per_s": 4.5, "isochoric_heat_capacity_MJ_per_m3_K": 2.12, "heat_carriers": {"median_free_path_nm": 52, "median_speed_km_per_s": 2.8, "median_lifetime_ps": 18, "percent_of_heat_capacity_that_carries_half_the_heat": 1.9}, "frequency_below_which_heat_is_carried_cm-1": {"50%": 76, "90%": 121}, "percent_of_heat_by_frequency_cm-1": {"0 to 20": 4, "20 to 40": 13, "40 to 60": 18, "60 to 80": 20, "80 to 100": 24, "100 to 120": 11, "120 to 140": 4, "140 to 160": 3, "over 160": 3}, "percent_of_heat_by_branch": {"1": 23, "2": 19, "3": 20, "4": 8, "5": 8, "6": 4, "7 to 72": 18}, "modes_that_carry_the_most_heat": [{"branch": 3, "at": "q = (1/9, 1/7, 1/5)", "equivalent_wavevectors": 8, "frequency_cm-1": 61, "speed_km_per_s": 5.1, "lifetime_ps": 20, "percent_of_heat": 1.9}, {"branch": 3, "at": "q = (1/9, 0, 0)", "equivalent_wavevectors": 2, "frequency_cm-1": 38, "speed_km_per_s": 6.0, "lifetime_ps": 48, "percent_of_heat": 1.9}, {"branch": 3, "at": "q = (1/9, 0, 1/5)", "equivalent_wavevectors": 4, "frequency_cm-1": 46, "speed_km_per_s": 5.5, "lifetime_ps": 28, "percent_of_heat": 1.6}, {"branch": 1, "at": "q = (0, 1/7, 0)", "equivalent_wavevectors": 2, "frequency_cm-1": 22, "speed_km_per_s": 2.8, "lifetime_ps": 120, "percent_of_heat": 1.4}, {"branch": 3, "at": "q = (0, 1/7, 1/5)", "equivalent_wavevectors": 4, "frequency_cm-1": 52, "speed_km_per_s": 5.3, "lifetime_ps": 23, "percent_of_heat": 1.4}, {"branch": 3, "at": "q = (1/9, 1/7, 0)", "equivalent_wavevectors": 4, "frequency_cm-1": 55, "speed_km_per_s": 5.3, "lifetime_ps": 23, "percent_of_heat": 1.4}, {"branch": 3, "at": "q = (0, 1/7, 0)", "equivalent_wavevectors": 2, "frequency_cm-1": 46, "speed_km_per_s": 5.8, "lifetime_ps": 28, "percent_of_heat": 1.4}, {"branch": 1, "at": "q = (0, 0, 1/5)", "equivalent_wavevectors": 2, "frequency_cm-1": 16, "speed_km_per_s": 2.9, "lifetime_ps": 180, "percent_of_heat": 1.3}], "heat_capacity_weighted_anharmonic_linewidth_percent_of_frequency": 0.66, "cubic_forces_at_classical_thermal_displacements_percent_of_harmonic": 17, "four_phonon_percent_of_heat_carrying_phonons_scattering": 6, "tunnelling_percent_of_conductivity": 2}, "ground_state": {"method": "r²SCAN", "program": "dft", "energy_above_hull_meV_per_atom": 0, "magnetic_order": "none"}, "notes_on_the_results": {"notes": ["The conductivity would be 7% higher without four-phonon scattering, and unchanged in the relaxation-time approximation.", "Our own correction for the longest sound waves, which phono3py's mesh samples poorly, gives 9% of the conductivity.", "The grains' walls are taken to scatter every phonon. The conductivity in grains includes 0.19 W/(m K) of tunnelling, which was calculated again with the walls' scattering added to the modes' widths. The values by axis within one grain include tunnelling.", "By the fitted force constants, the lowest optical mode at Γ is 72 cm⁻¹, moving the atoms mostly along b, with 65% of its kinetic energy on Te and 28% on Rh; and the lowest mode of the waves that double the cell, at q = (0, 0, 1/2), is 39 cm⁻¹, moving the atoms mostly along b, with 51% of its kinetic energy on Te, 38% on Rh and 11% on P. Under 40 cm⁻¹ the fit can be off by tens of cm⁻¹, and can hide a weak instability. A mode can be low because its atoms are heavy, so these shares needn't show which atom is held most loosely.", "A separate calculation of its harmonic spectrum, by frozen waves, found no imaginary mode at its own wavevectors.", "The remaining notes are on the crystal's structure and ground state.", "Learned potentials relaxed some other structures of this formula and put them higher, and DFT didn't calculate them, so one may still be lower.", "Without spin–orbit coupling, a narrow gap in r²SCAN of a compound of Sb, Te, Hg or Tl can be too wide as well as too narrow."]}, "run_times": {"this_property": ["Drawing of randomly displaced supercells: 2 s on 4 vCPUs (Intel Xeon).", "r²SCAN single point, 62 runs: from 14 s (96 atoms, 4 k-points) to 2.7 min (120 atoms, 8 k-points) on 16 vCPUs, summing to 54 min.", "r²SCAN DFPT permittivity and Born charges with their ground state (24 atoms, 48 k-points, further k-points of its own for the field's response): 4.1 min on 16 vCPUs (Intel Xeon).", "phono3py and FourPhonon, phonon Boltzmann transport with three-phonon scattering and randomly sampled four-phonon processes, after a fit of force constants to given forces (24 atoms, 315 three-phonon q-points): 3.5 min on 16 vCPUs (AMD EPYC).", "Together these used 16 vCPU-hours."]}}